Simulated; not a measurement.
{"formula": "ZrMo2O8", "space_group": "Pmn2_1", "property": "orbital make-up of the electronic states", "method": {"name": "r²SCAN, with Löwdin's projections of the states", "program": "our DFT code", "known_error": "In our tests on 61 crystals, our DFT code and VASP agreed within 0.05 eV on a centre and 1 point on a share nine times in ten, but another choice of orbitals often changes a share by 10 to 60% of itself, and typically moves a centre by 0.1 eV, or by 0.3 for an early metal's d and 0.7 for a metal's p."}, "notes": ["Our DFT code projects the states on free atoms' orbitals, made orthogonal by Löwdin's method, and our own script averages over energy, so counts and shares are approximate.", "A shell's centre is the mean energy of the middle 80% of its filled states, over all its element's atoms, and its marks are the means around their 10% and 90% points. Its count includes its share of the bonds, so a formally empty shell has one too.", "What a shell has below the lowest energy that is counted, as in the 2s bands of N, O and F, is left out, so its count can be short.", "Energies are from the valence-band top, and states are counted down to −12 eV. A shell may have gaps between its marks, so its centre is a mean and needn't be a level. Weight in a distant band can pull a mark far out, and the centre too.", "The shares of the highest filled and the lowest empty state are means over any states that are degenerate with them. Those within 0.3 eV can differ, since a flatter band nearby can outweigh that state.", "The rest of the states lies in shells that aren't named, such as most elements' outer s, or in no orbital, as between the atoms. Most metals' empty p shells aren't projected on, so their neighbours' counts and shares take in part of that weight.", "The remaining notes are on the crystal's structure and ground state.", "A real form can lie above another if it is made at high pressure or temperature. DFT can also misrank two forms, as r²SCAN puts rutile above anatase, and hcp Co above bcc.", "In a wide-gap oxide of Ti, V, Nb, Ta, Mo or W, the gap in r²SCAN is typically 0 to 15% below the measured edge of absorption, by our tests."], "caution": "The crystal's structure or ground state is in some doubt; see the notes after the results.", "structure": {"cell": {"a": 5.908, "b": 7.34, "c": 9.195}, "sites": [["Zr", "2a", 0, 0.2389, 0], ["Mo", "2a", 0, 0.0781, 0.4012], ["Mo", "2a", 0, 0.5459, 0.6759], ["O", "2a", 0, 0.127, 0.2119], ["O", "2a", 0, 0.2757, 0.4992], ["O", "2a", 0, 0.3495, 0.7952], ["O", "2a", 0, 0.724, 0.7926], ["O", "4b", 0.2433, 0.9454, 0.447], ["O", "4b", 0.2455, 0.4197, 0.0725]], "relaxed_in": "r²SCAN", "starting_structure": "a calculated one from the Materials Project"}, "values": {"filled_shells": {"Zr 4d": {"electrons_per_atom": 1.6, "centre_eV": -3.0, "lower_mark_eV": -4.6, "upper_mark_eV": -1.1}, "Mo 4d": {"electrons_per_atom": 3.4, "centre_eV": -3.56, "lower_mark_eV": -4.5, "upper_mark_eV": -2.4}, "O 2p": {"electrons_per_atom": 4.7, "centre_eV": -1.87, "lower_mark_eV": -4.1, "upper_mark_eV": -0.3}}, "shares_within_0.3_eV_of_the_valence_band_top_percent": {"O 2p": 97, "Mo 4d": 1, "the rest": 2}, "shares_within_0.3_eV_of_the_conduction_band_bottom_percent": {"Mo 4d": 46, "Zr 4d": 31, "O 2p": 20, "the rest": 3}, "shares_of_the_highest_filled_state_percent": {"O 2p": 98, "the rest": 1}, "shares_of_the_lowest_empty_state_percent": {"Mo 4d": 46, "Zr 4d": 34, "O 2p": 17, "the rest": 4}}, "ground_state": {"method": "r²SCAN", "program": "our DFT code", "energy_above_hull_meV_per_atom": 8, "magnetic_order": "none"}, "notes_on_the_results": {"notes": ["The remaining notes are on the crystal's structure and ground state.", "The crystal lies 8 meV per atom above another structure of this formula, a measured one (COD 1540280) in space group C2/c."]}, "run_times": {"this_property": ["Our DFT code, r²SCAN single point with density of states (22 atoms, 60 k-points, 480-point k-mesh for the density of states): 80 s on 16 vCPUs (AMD EPYC)."]}}